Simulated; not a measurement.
{"formula": "Pd12Cu6Sb", "space_group": "R-3", "property": "orbital make-up of the electronic states", "method": {"name": "r²SCAN, with Löwdin's projections of the states", "program": "our DFT code", "known_error": "In our tests on 61 crystals, our DFT code and VASP agreed within 0.05 eV on a centre and 1 point on a share nine times in ten, but another choice of orbitals often changes a share by 10 to 60% of itself, and typically moves a centre by 0.1 eV, or by 0.3 for an early metal's d and 0.7 for a metal's p."}, "notes": ["Our DFT code projects the states on free atoms' orbitals, made orthogonal by Löwdin's method, and our own script averages over energy, so counts and shares are approximate.", "A shell's centre is the mean energy of the middle 80% of its filled states, over all its element's atoms, and its marks are the means around their 10% and 90% points. Its count includes its share of the bonds, so a formally empty shell has one too.", "Energies are from the Fermi level, and states are counted down to −12 eV, or −17 for Sb 5s and Sb 5p. A shell may have gaps between its marks, so its centre is a mean and needn't be a level. Weight in a distant band can pull a mark far out, and the centre too.", "Densities of states are of both spins, and are converged to about 5%, except beside narrow peaks and in dips. Those at the Fermi level are averaged over about 0.1 eV, so beside a steep edge they take in its tail.", "The rest of the states lies in shells that aren't named, such as most elements' outer s, or in no orbital, as between the atoms. Most metals' empty p shells aren't projected on, so their neighbours' counts and shares take in part of that weight.", "These states are calculated without spin–orbit coupling, which would split Sb 5p."], "values": {"filled_shells": {"Pd 4d": {"electrons_per_atom": 9.4, "centre_eV": -2.65, "lower_mark_eV": -4.7, "upper_mark_eV": -0.6}, "Cu 3d": {"electrons_per_atom": 9.8, "centre_eV": -2.12, "lower_mark_eV": -3.7, "upper_mark_eV": -0.9}, "Sb 5s": {"electrons_per_atom": 1.5, "centre_eV": -10.54, "lower_mark_eV": -11.2, "upper_mark_eV": -3.1}, "Sb 5p": {"electrons_per_atom": 3.1, "centre_eV": -4.95, "lower_mark_eV": -6.4, "upper_mark_eV": -1.5}}, "states_at_the_fermi_level_per_eV_per_atom": 0.59, "mean_states_per_eV_per_atom_in_ranges_from_the_fermi_level": {"−1.5 to 0 eV": 1.73, "−0.3 to 0 eV": 0.84, "0 to 0.3 eV": 0.44, "0 to 1.5 eV": 0.32}, "shares_at_the_fermi_level_percent": {"Pd 4d": 70, "Cu 3d": 10, "Sb 5p": 4, "Sb 5s": 1, "the rest": 15}, "states_at_the_fermi_level_per_eV_per_atom_of_its_element": {"Pd 4d": 0.65, "Cu 3d": 0.19, "Sb 5s": 0.13, "Sb 5p": 0.42}}, "structure": {"cell": {"a": 11.82, "c": 6.691}, "sites": [["Pd", "18f", 0.0131, 0.1422, 0.6627], ["Pd", "18f", 0.0652, 0.5598, 0.6715], ["Cu", "18f", 0.034, 0.2806, 0.3302], ["Sb", "3a", 0, 0, 0]], "relaxed_in": "r²SCAN", "starting_structure": "a calculated one from the Alexandria database"}, "ground_state": {"method": "r²SCAN", "program": "our DFT code", "energy_above_hull_meV_per_atom": 32, "magnetic_order": "none"}, "notes_on_the_results": {"notes": ["Within 1.5 eV of the Fermi level the density of states, per eV and atom and averaged over about 0.1 eV, is highest (2.26) at the lower end of that range. Within 1.5 eV of the Fermi level it is lowest (0.25) at +0.80 eV."]}, "run_times": {"this_property": ["Our DFT code, r²SCAN single point with density of states (19 atoms, 7×7×7 k-mesh, 12×12×12 k-mesh for the density of states): 3.4 min on 16 vCPUs (Intel Xeon)."]}}